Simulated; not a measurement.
{"formula": "C17H16N4S", "space_group": "P-1", "property": "Bader charges", "method": {"name": "r²SCAN+rVV10, with Bader's analysis of the density", "program": "our DFT code", "known_error": "In our tests on over 100 crystals, our DFT code's and VASP's mean charges of an element differed by 0.01 e in the median, and by about 0.3 e at most, in perchlorates, where our DFT code's match a calculation with all the electrons."}, "notes": ["Sites are numbered by element in the order of the structure's list, and are given only where an element's atoms differ by 0.05 e or more.", "A Bader charge is not an oxidation state: in a salt it's usually smaller, and in an alloy it also counts how the atoms share the space.", "Our own script averages the atoms' charges, and gives any maximum of the density on a bond between two like atoms of a non-metal or metalloid to those atoms."], "caution": "The crystal's structure or ground state is in some doubt; see the notes after the results.", "structure": {"cell": {"a": 8.428, "b": 8.834, "c": 11.233, "alpha": 77.63, "beta": 68.36, "gamma": 70.75}, "sites": [["C", "2i", 0.0017, 0.2949, 0.3682], ["C", "2i", 0.031, 0.8113, 0.4066], ["C", "2i", 0.0911, 0.7853, 0.5141], ["C", "2i", 0.1164, 0.8882, 0.2883], ["C", "2i", 0.1401, 0.3578, 0.3673], ["C", "2i", 0.157, 0.6947, 0.8809], ["C", "2i", 0.1944, 0.3213, 0.4777], ["C", "2i", 0.2252, 0.4554, 0.2622], ["C", "2i", 0.2286, 0.2841, 0.8795], ["C", "2i", 0.2422, 0.8364, 0.4952], ["C", "2i", 0.263, 0.935, 0.2736], ["C", "2i", 0.2667, 0.7542, 0.9271], ["C", "2i", 0.3268, 0.9076, 0.3778], ["C", "2i", 0.3357, 0.3715, 0.4786], ["C", "2i", 0.3616, 0.5062, 0.2645], ["C", "2i", 0.3555, 0.8764, 0.8332], ["C", "2i", 0.4195, 0.461, 0.3726], ["H", "2i", 0.0548, 0.3659, 0.1776], ["H", "2i", 0.0638, 0.9086, 0.2098], ["H", "2i", 0.085, 0.6114, 0.9478], ["H", "2i", 0.1342, 0.2372, 0.6689], ["H", "2i", 0.1795, 0.804, 1.0183], ["H", "2i", 0.1812, 0.4961, 0.1787], ["H", "2i", 0.2579, 0.9796, 0.8042], ["H", "2i", 0.2905, 0.8181, 0.5751], ["H", "2i", 0.3286, 0.9926, 0.1815], ["H", "2i", 0.3649, 0.6488, 0.955], ["H", "2i", 0.3746, 0.338, 0.5645], ["H", "2i", 0.4244, 0.582, 0.1835], ["H", "2i", 0.4434, 0.9436, 0.3656], ["H", "2i", 0.4233, 0.9212, 0.8783], ["H", "2i", 0.4519, 0.8226, 0.7468], ["H", "2i", 0.4699, 0.5019, 0.6279], ["N", "2i", 0.0294, 0.6821, 0.7434], ["N", "2i", 0.1099, 0.2373, 0.5849], ["N", "2i", 0.1441, 0.7408, 0.7678], ["N", "2i", 0.1549, 0.2963, 0.8054], ["S", "2i", 0.326, 0.2682, 0.9847]], "relaxed_in": "r²SCAN+rVV10", "starting_structure": "a measured one from the Crystallography Open Database"}, "values": {"mean_charges_e": {"C": 0.15, "H": 0.11, "N": -1.12, "S": 0.11}, "charges_of_unlike_sites_e": {"C1": 0.56, "C2": 0.49, "C3": 0.02, "C4": 0.0, "C5": 0.01, "C6": 0.67, "C7": 0.48, "C8": -0.04, "C9": 0.51, "C10": -0.03, "C11": -0.02, "C12": 0.03, "C13": -0.03, "C14": -0.02, "C15": -0.02, "C16": -0.01, "C17": -0.02, "H1": 0.45, "H2": 0.06, "H3": 0.07, "H4": 0.53, "H5": 0.04, "H6": 0.06, "H7": 0.02, "H8": 0.12, "H9": 0.09, "H10": 0.04, "H11": 0.08, "H12": 0.09, "H13": 0.05, "H14": 0.03, "H15": 0.01, "H16": 0.06, "N1": -0.88, "N2": -1.39, "N3": -0.8, "N4": -1.42}, "mean_basin_volumes_Å3": {"C": 10.0, "H": 6.0, "N": 15.2, "S": 31.6}}, "ground_state": {"method": "r²SCAN+rVV10", "program": "our DFT code", "energy_above_hull_meV_per_atom": 202, "magnetic_order": "none"}, "notes_on_the_results": {"notes": ["The basins leave out 2% of the cell, where the density is under 0.001 electrons per bohr³.", "The remaining notes are on the crystal's structure and ground state.", "Its volume ends 6% smaller than in the measured structure from which it began. The calculation leaves out thermal and zero-point expansion.", "In our tests on crystals of molecules, so narrow a gap in r²SCAN+rVV10 was typically 25 to 40% narrower than HSE06's, which may itself be too narrow."]}, "run_times": {"this_property": ["Our DFT code, r²SCAN+rVV10 single point with Bader charges (76 atoms, 60 k-points): 35 s on 16 vCPUs (AMD EPYC)."]}}